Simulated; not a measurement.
{"formula": "Cu2ZnSnTe3Se", "space_group": "Cm", "property": "phonon spectrum", "method": {"name": "harmonic phonons by finite displacements in r²SCAN+rVV10", "program": "The DFT code for the forces and phonopy 4.13 for the dynamical matrices, with our own scripts for the force constants, their interpolation and the sums", "known_error": "In our tests on crystals that r²SCAN makes metals without moments, the entropy at 298 K was typically 2% from the measured one and at worst 13% too low (13 crystals), the highest optical frequency at Γ, without any longitudinal shift, typically 4% and at worst 14% (14), and the zone's boundary wasn't tested. Those tests had phonopy's usual interpolation, and not this one, which hasn't been tested against measurement. It's least sure for the softest sound waves, which it can make too stiff or too soft, and so for the displacements, above all in layers, chains or molecules."}, "notes": ["The force constants are from frozen waves at 6 distinct wavevectors, on a superlattice that is at least 11 Å across.", "The electrons are smeared by 0.15 eV, which weakens any anomaly that comes from the Fermi surface.", "The sums over the modes are given whether or not the crystal survives to each temperature, and leave out anharmonicity, thermal expansion and the electrons' part.", "The k-points can move a metal's low modes far: in our tests a denser mesh raised one by half in one metal, and made a large imaginary one real in another.", "An instability that the Fermi surface causes between the calculated wavevectors could be missed, as could a weak one to a uniform strain.", "The Debye temperature is that of a Debye spectrum with the same mean frequency, and can lie far from the usual one, which rests on the sound waves.", "Wavevectors q are in the reciprocal axes of the conventional cell. After ≡ comes the shortest equivalent one.", "The values leave out spin–orbit coupling.", "The remaining notes are on the crystal's structure and ground state.", "r²SCAN+rVV10 puts Cu's and Ag's filled d levels too high, so such a compound's gap is typically 0.6 to 1.1 eV too narrow, and can close."], "caution": "Some of these results are doubtful; see the notes after them.", "structure": {"cell": {"a": 8.444, "b": 8.486, "c": 7.312, "beta": 125.16}, "sites": [["Cu", "4b", 0, 0.2371, 0], ["Zn", "2a", 0.48, 0, 0.4782], ["Sn", "2a", 0.0043, 0, 0.483], ["Te", "2a", 0.5993, 0, 0.2122], ["Te", "4b", 0.1306, 0.2619, 0.7618], ["Se", "2a", 0.1218, 0, 0.2209]], "relaxed_in": "r²SCAN+rVV10", "starting_structure": "a calculated one from the Open Quantum Materials Database"}, "values": {"has_imaginary_modes": false, "highest_frequency_cm-1": 219, "optical_frequencies_at_gamma_cm-1": [51, 52, 67, 72, 74, 78, 138, 141, 145, 149, 151, 152, 168, 171, 174, 177, 184, 186, 192, 203, 208], "frequencies_at_zone_boundary_cm-1": {"q = (1, 0, 1/2)": [36, 40, 43, 43, 46, 48, 69, 72, 112, 119, 131, 138, 157, 163, 163, 167, 168, 176, 178, 185, 185, 192, 204, 210], "q = (1, 0, 0) ≡ (0, 1, 0)": [38, 40, 41, 42, 46, 52, 70, 73, 115, 116, 129, 143, 155, 163, 164, 168, 168, 175, 178, 183, 186, 192, 200, 211], "q = (0, 0, 1/2)": [40, 43, 49, 50, 53, 56, 60, 62, 89, 100, 148, 154, 156, 157, 162, 166, 170, 175, 175, 185, 187, 193, 198, 219], "q = (1/2, 1/2, 1/2)": [46, 49, 57, 58, 61, 62, 75, 76, 94, 106, 129, 133, 150, 151, 167, 171, 172, 176, 179, 183, 187, 195, 202, 208], "q = (1/2, 1/2, 0)": [47, 49, 58, 58, 60, 63, 75, 76, 97, 104, 128, 133, 146, 154, 168, 171, 173, 175, 178, 186, 188, 193, 203, 206]}, "dispersion_cm-1": {"(ζ, 0, 0)": {"ζ = 0": [0, 0, 0, 51, 52, 67, 72, 74, 78, 138, 141, 145, 149, 151, 152, 168, 171, 174, 177, 184, 186, 192, 203, 208], "ζ = 1/4*": [21, 24, 46, 53, 61, 61, 65, 72, 78, 134, 138, 138, 147, 156, 158, 168, 173, 175, 178, 184, 186, 191, 202, 207], "ζ = 1/2*": [34, 39, 52, 54, 56, 67, 69, 72, 89, 124, 129, 133, 149, 161, 163, 168, 174, 175, 179, 185, 187, 192, 203, 207], "ζ = 3/4*": [38, 44, 46, 48, 54, 58, 65, 68, 117, 120, 121, 137, 152, 163, 164, 168, 172, 176, 176, 184, 189, 192, 201, 209], "ζ = 1": [38, 40, 41, 42, 46, 52, 70, 73, 115, 116, 129, 143, 155, 163, 164, 168, 168, 175, 178, 183, 186, 192, 200, 211]}, "(0, ζ, 0)": {"ζ = 0": [0, 0, 0, 51, 52, 67, 72, 74, 78, 138, 141, 145, 149, 151, 152, 168, 171, 174, 177, 184, 186, 192, 203, 208], "ζ = 1/4*": [17, 21, 38, 52, 61, 63, 65, 76, 78, 134, 136, 144, 148, 152, 156, 169, 173, 175, 177, 184, 186, 192, 202, 207], "ζ = 1/2*": [30, 41, 52, 55, 56, 67, 69, 73, 77, 127, 134, 140, 148, 156, 162, 168, 174, 176, 176, 184, 187, 193, 201, 207], "ζ = 3/4*": [38, 45, 49, 50, 53, 54, 59, 78, 97, 126, 129, 142, 152, 159, 166, 167, 170, 176, 178, 184, 186, 192, 200, 210], "ζ = 1": [38, 40, 41, 42, 46, 52, 70, 73, 115, 116, 129, 143, 155, 163, 164, 168, 168, 175, 178, 183, 186, 192, 200, 211]}, "(0, 0, ζ)": {"ζ = 0": [0, 0, 0, 51, 52, 67, 72, 74, 78, 138, 141, 145, 149, 151, 152, 168, 171, 174, 177, 184, 186, 192, 203, 208], "ζ = 1/8*": [15, 15, 26, 51, 52, 65, 70, 72, 75, 137, 141, 147, 147, 150, 156, 168, 171, 174, 177, 184, 186, 192, 202, 209], "ζ = 1/4*": [27, 28, 50, 52, 52, 60, 64, 67, 70, 128, 144, 149, 150, 153, 159, 168, 171, 175, 176, 184, 187, 192, 200, 213], "ζ = 3/8*": [36, 38, 50, 51, 55, 58, 62, 64, 74, 113, 147, 152, 155, 155, 161, 167, 170, 175, 176, 185, 187, 192, 199, 217], "ζ = 1/2": [40, 43, 49, 50, 53, 56, 60, 62, 89, 100, 148, 154, 156, 157, 162, 166, 170, 175, 175, 185, 187, 193, 198, 219]}}, "density_of_states": {"bin_width_cm-1": 20, "percent_of_modes": [0, 3, 18, 13, 2, 3, 9, 9, 21, 13, 8]}, "mean_frequency_cm-1": 128, "mean_frequency_by_element_cm-1": {"Cu": 126, "Zn": 136, "Sn": 130, "Te": 117, "Se": 152}, "debye_temperature_of_the_mean_frequency_K": 245, "widest_gap_cm-1": 0, "zero_point_energy_meV_per_atom": 23.7, "vibrational_free_energy_meV_per_atom": {"50 K": 23, "100 K": 16, "200 K": -9, "298 K": -46, "600 K": -204, "1000 K": -473}, "vibrational_entropy_J_per_K_mol_atoms": {"50 K": 6.7, "100 K": 16.9, "200 K": 31.5, "298 K": 40.9, "600 K": 58.0, "1000 K": 70.7}, "isochoric_heat_capacity_J_per_K_mol_atoms": {"50 K": 10.5, "100 K": 18.5, "200 K": 23.0, "298 K": 24.0, "600 K": 24.7, "1000 K": 24.9}, "isochoric_specific_heat_at_298_K_J_per_g_K": 0.249, "mean_on_site_force_constant_N_per_m": {"Cu": 70, "Zn": 83, "Sn": 148, "Te": 126, "Se": 124}, "rms_displacement_along_one_axis_at_298_K_Å": {"Cu": 0.131, "Zn": 0.122, "Sn": 0.105, "Te": 0.106, "Se": 0.106}, "rms_displacement_along_one_axis_at_0_K_Å": {"Cu": 0.052, "Zn": 0.05, "Sn": 0.04, "Te": 0.039, "Se": 0.043}, "rms_displacement_by_axis_at_298_K_Å": {"Cu": {"a": 0.129, "b": 0.131, "c": 0.133}, "Zn": {"a": 0.123, "b": 0.123, "c": 0.121}, "Sn": {"a": 0.106, "b": 0.105, "c": 0.104}, "Te": {"a": 0.108, "b": 0.105, "c": 0.106}, "Se": {"a": 0.104, "b": 0.11, "c": 0.103}}}, "ground_state": {"method": "r²SCAN+rVV10", "program": "dft", "energy_above_hull_meV_per_atom": 42, "magnetic_order": "none"}, "notes_on_the_results": {"notes": ["For the interpolation, each force constant is shared among its pair's periodic images, with weights that fall as the seventh power of their distance, and the shares are then adjusted to meet Born and Huang's conditions of rotational invariance and zero stress. That leaves the modes at the superlattice's own wavevectors as they were calculated.", "The zone's boundary is listed only where a wave doubles the cell. The softest mode there has 62% of its kinetic energy on Te and 38% on Cu, and moves the atoms mostly along a.", "The spectrum has no gap wider than 6 cm⁻¹.", "It's calculated as a metal, without LO–TO splitting, so if the real crystal has a gap, the top of each band of modes may be too low.", "The dispersion's lines are in the reciprocal axes of the conventional cell, and run from Γ up to the wave that doubles the primitive cell. A point with * is interpolated, which is least sure for the lowest branches, and can make a real mode imaginary, or an imaginary one real."]}, "run_times": {"this_property": ["r²SCAN+rVV10 single point, 121 runs: from 26 s (8 atoms, 480 k-points) to 2.2 min (16 atoms, 240 k-points) on 16 vCPUs (AMD EPYC), summing to 2.3 h.", "phonopy, phonon spectrum and thermal properties from given force constants (8 atoms): 2 s on 4 vCPUs (AMD EPYC).", "phonopy, phonon spectrum and thermal properties from given force constants (8 atoms): 1 s on 1 vCPU (Intel Xeon).", "phonopy, phonon density of states from given force constants (8 atoms): 1 s on 1 vCPU (Intel Xeon).", "phonopy, phonon dispersion from given force constants (8 atoms): 1 s on 1 vCPU (Intel Xeon).", "Together these used 36 vCPU-hours."]}}